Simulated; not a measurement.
{"formula": "V4FePt5", "space_group": "P4/mmm", "property": "magnetocrystalline anisotropy and orbital moments", "method": {"name": "r²SCAN with spin–orbit coupling, in the projected form, by second variation, summed by tetrahedra", "program": "dft", "known_error": "On 20 ferromagnetic metals in our tests, given their measured structures and orders, it had the measured easy direction for 16 and the anisotropy constant within a factor of two for 10, but another order can reverse its sign. r²SCAN has no unique form for spins that can tilt. On 60 random magnets with small cells, in the DFT code but with smearing, older PAW data and coarser k-meshes, the spin–orbit part in its multicollinear form, which we trust less, differed from the projected form's by a median of 21%, and had the other sign for 6. In the projected form, second variation came within 10% of self-consistent runs for 56 of the 58 of those that had both."}, "notes": ["In the calculated order, spins are parallel out to 19.06 Å, and opposed in all of the Fe–Fe pairs at 19.25 Å and in half at 19.43 Å. The real crystal's pattern can be another.", "With so heavy an element, second variation can be a third off a self-consistent result.", "The anisotropy is for 0 K, and includes the dipolar energy. We haven't tested the orbital moments against measurements.", "An element's sites are numbered as they come in the structure.", "The remaining notes are on the crystal's structure and ground state.", "r²SCAN puts the magnetic metals Cr, Fe and Co too low in energy beside many of their compounds, so one that has been made can seem unstable, most of all where that element is among its competing phases.", "r²SCAN can give a metal moments that are too large, or that the real one lacks, and can choose the wrong order."], "values": {"anisotropy_constant_MJ_per_m3": 0.22, "anisotropy_energy_meV_per_magnetic_atom": 0.19, "easy_axis": "c", "direction_is_clear_of_the_k_point_error": true, "orbital_moments_μB": {"spins along c": {"V1": 0.002, "Fe": 0.067, "Pt2": 0.028}, "spins along a": {"V1": -0.016, "Fe": 0.072, "Pt2": 0.026}}}, "structure": {"cell": {"a": 2.695, "c": 19.246}, "sites": [["V", "2g", 0, 0, 0.198], ["V", "2g", 0, 0, 0.3993], ["Fe", "1a", 0, 0, 0], ["Pt", "1d", 0.5, 0.5, 0.5], ["Pt", "2h", 0.5, 0.5, 0.1005], ["Pt", "2h", 0.5, 0.5, 0.2988]], "relaxed_in": "r²SCAN", "starting_structure": "a calculated one from the Alexandria database"}, "ground_state": {"method": "r²SCAN", "program": "dft", "energy_above_hull_meV_per_atom": 61, "magnetic_order": "antiferromagnetic"}, "notes_on_the_results": {"notes": ["Spin–orbit coupling is added to the collinear state by second variation. In r²SCAN the spin moments within atomic spheres are V1 ±0.09, Fe ±3.26, Pt2 ±0.18 μB.", "The easy axis is c. Spins at right angles to it, along a, cost 0.189 meV per magnetic atom more, so K = 0.217 MJ/m³, to within about 0.009 from the k-points and how they are summed.", "In meV per magnetic atom, the energy along a less that along c is made of +0.363 from spin–orbit coupling in second variation with smearing, +0.016 from removing the smearing and −0.190 from the dipolar fields between the atoms (without a sample's shape). Half the change in each element's spin–orbit energy is V −0.016, Fe −0.188, Pt +0.688. That splits what two elements cause together equally between them, and would add up to the first part if second order were exact. Here the shares add up to +0.484, which is far from it, so they are at best a rough guide to which element causes the anisotropy.", "Orbital moments are means over a site's atoms, projected on orthogonalised (Löwdin) atomic orbitals, in second variation, and positive where parallel to the atom's spin.", "The dipolar part is summed over the spin density of the run without spin–orbit coupling. It leaves out each atom's field on itself, taking an atom to be all the points that lie nearest to it. With touching spheres as the atoms, it would be −0.188 meV per magnetic atom, in place of −0.190.", "In its projected form, r²SCAN sees the spin density only along the direction that is being tested, so a tilt of the spins away from that direction has no exchange field.", "The finest k-mesh has 5,292 points. The directions' energies are summed on it by tetrahedra, which have no smearing but converge more slowly with the k-mesh. The density, the spin and orbital moments and the elements' shares have a Gaussian smearing of 0.1 eV. The PAW data and the cutoff, of 627 eV, are the defaults of the DFT code."]}, "run_times": {"this_property": ["r²SCAN single point (20 atoms, 196 k-points, spin-polarised): 82 s on 8 vCPUs (Intel Xeon).", "NumPy and SciPy, dipolar sum over the spin density: 20 s on 8 vCPUs (Intel Xeon).", "r²SCAN single point with force-theorem magnetic anisotropy, continued from the converged state, 3 runs (20 atoms, 196 k-points, spin-polarised): from 5.2 min to 37 min (5,292-point k-mesh for the non-self-consistent bands) on 8 vCPUs (Intel Xeon), summing to 62 min.", "Together these used 8.4 vCPU-hours."]}}